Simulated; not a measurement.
{"material": "La(111) on Ti-ended Ti₃AlC₂(0001) (312 MAX structure)", "family": "metal films on conducting carbides and nitrides", "design": {"metal": "La(111)", "substrate": "Ti3AlC2(0001):Ti"}, "interface": "La(111) on Ti-ended Ti₃AlC₂(0001) (312 MAX structure)", "metal_structure": "fcc", "model": "A clean film on a clean face, at 0 K. It is strained to a common cell with at least six of its atoms to a layer, and never to a smaller one or a multiple of that, even where the two lattices match, so it usually meets the face at many different sites. The work of adhesion is the work to part them, or twice the metal's surface energy if that is less. The contact angle follows from it by the Young–Dupré equation.", "method": "r²SCAN+rVV10 with PAW at 450 eV, in the DFT code. The learned potential PET-MAD searched for the face's reconstruction and the film's placing, and DFT relaxed the lowest that it found, with the ceramic's lower half held and the film's outer layers rigid. There is no dipole correction. Each material's crystal and surface energy, and an insulator's band edges, were calculated once beforehand, and aren't among this design's timed runs.", "check_against_measurements": {"summary": "The work of adhesion was compared with published wetting, mostly read at second hand (Samsonov 1980, Xiao 1996, Nicholas 1998, Frage 2002, and others). Nearly all is of liquid drops, whose works were divided by 0.78, the median ratio of the liquids' measured tensions to the calculated surface energies. Only six pairs on these crystals were scored, too few for a verdict. Changes between Ag, Cu, Co and Ni on TiN were 0.89 J/m² off, against 1.68 for predicting none. The one change of substrate was 2.7 J/m² off, against a single doubtful angle for Co on ZrN, so the least change is supported only for a change of metal. On TiN and TiC, Ag, Cu, Co and Sn came out 0.5 to 1.2 J/m² too high. Pairs that reacted in the laboratory or were disputed were left out, though some are allowed here, such as Co on TiC. The angle was not scored, and the height is unchecked. Those six are all on the rock salt structure. Two that were found later, Cu on Mo₂C and Ag on Ti₂SnC, were missed by 0.1 and 0.2 J/m². The second was calculated to wet fully, so its value is just twice silver's surface energy. The other structures are unchecked, as are films of Sb, Bi and compounds.", "properties": {"work of adhesion": {"bar": "missed, with an error in a change of 1.30 J/m² where at most 0.45 was allowed, on 4 independent changes where 8 were needed", "least_change_taken_as_resolved": "1.5 J/m²"}}}, "warnings": ["This face's ending names its highest atoms, or an ionic crystal's highest cation, which needn't make up its whole outer plane."], "work_of_adhesion_J_per_m2": 1.7, "work_to_part_J_per_m2": 2.74, "work_to_part_before_sides_relax_J_per_m2": 2.76, "work_to_part_by_PET_MAD_J_per_m2": 2.41, "given_back_as_sides_relax_J_per_m2": {"film": 0.01, "ceramic": 0.01}, "contact_angle_degrees": 0, "metal_surface_energy_J_per_m2": 0.85, "ceramic_surface_energy_mean_of_both_faces_J_per_m2": 2.29, "first_layer_above_highest_ceramic_atom_angstrom": 2.95, "first_layer_to_nearest_ceramic_atom": {"La–Ti": {"least_angstrom": 3.05, "mean_angstrom": 3.19, "film_atoms": 9, "film_atoms_near_the_least": 9, "near_means_within_angstrom": 0.35}, "La–C": {"least_angstrom": 4.0, "mean_angstrom": 4.18, "film_atoms": 9, "film_atoms_near_the_least": 9, "near_means_within_angstrom": 0.35}, "La–Al": {"least_angstrom": 9.99, "mean_angstrom": 10.04, "film_atoms": 9, "film_atoms_near_the_least": 9, "near_means_within_angstrom": 0.35}}, "in_the_top_angstrom_of_a_cell_of_the_bare_face": "1 Ti", "area_angstrom2": 105.7, "film_principal_strains": [-0.0044, -0.0044], "angle_as_laid_between_film_shortest_in_plane_bond_and_face_shortest_repeat_degrees": 13.9, "k_mesh": [3, 3, 1], "crystals": ["Ti₃AlC₂ is indexed in P63/mmc, with a = 3.064 Å, c = 18.600 Å, as DFT relaxed it. It started from the Materials Project's entry mp-3747, which PET-MAD relaxed first."], "structure_relaxed_by_PET_MAD": {"cell_angstrom": [[-3.064, 10.614, 0.0], [-10.724, 2.653, 0.0], [0.0, 0.0, 39.202]], "elements": ["Ti", "Ti", "Ti", "Ti", "Ti", "Ti", "Ti", "Ti", "Ti", "Ti", "Ti", "Ti", "Ti", "C", "C", "C", "C", "C", "C", "C", "C", "C", "C", "C", "C", "C", "Ti", "Ti", "Ti", "Ti", "Ti", "Ti", "Ti", "Ti", "Ti", "Ti", "Ti", "Ti", "Ti", "C", "C", "C", "C", "C", "C", "C", "C", "C", "C", "C", "C", "C", "Ti", "Ti", "Ti", "Ti", "Ti", "Ti", "Ti", "Ti", "Ti", "Ti", "Ti", "Ti", "Ti", "Al", "Al", "Al", "Al", "Al", "Al", "Al", "Al", "Al", "Al", "Al", "Al", "Al", "Ti", "Ti", "Ti", "Ti", "Ti", "Ti", "Ti", "Ti", "Ti", "Ti", "Ti", "Ti", "Ti", "C", "C", "C", "C", "C", "C", "C", "C", "C", "C", "C", "C", "C", "Ti", "Ti", "Ti", "Ti", "Ti", "Ti", "Ti", "Ti", "Ti", "Ti", "Ti", "Ti", "Ti", "C", "C", "C", "C", "C", "C", "C", "C", "C", "C", "C", "C", "C", "Ti", "Ti", "Ti", "Ti", "Ti", "Ti", "Ti", "Ti", "Ti", "Ti", "Ti", "Ti", "Ti", "Al", "Al", "Al", "Al", "Al", "Al", "Al", "Al", "Al", "Al", "Al", "Al", "Al", "La", "La", "La", "La", "La", "La", "La", "La", "La", "La", "La", "La", "La", "La", "La", "La", "La", "La", "La", "La", "La", "La", "La", "La", "La", "La", "La", "La", "La", "La", "La", "La", "La", "La", "La", "La"], "positions_angstrom": [[-4.605, 6.184, 21.816], [-12.289, 8.848, 21.811], [-9.237, 8.834, 21.81], [-3.084, 3.493, 21.803], [-10.785, 6.202, 21.741], [-7.694, 6.226, 21.798], [-1.493, 0.873, 21.78], [-9.175, 3.595, 21.779], [-6.135, 3.547, 21.799], [-3.039, 8.861, 21.802], [-10.732, 11.53, 21.806], [-7.659, 11.463, 21.822], [-6.12, 8.846, 21.823], [-3.08, 7.082, 20.739], [-10.745, 9.74, 20.748], [-7.672, 9.709, 20.753], [-1.575, 4.432, 20.717], [-9.216, 7.082, 20.721], [-6.132, 7.078, 20.744], [-10.724, 4.426, 20.706], [-7.652, 4.446, 20.723], [-4.6, 4.418, 20.74], [-12.252, 12.406, 20.73], [-6.121, 1.767, 20.75], [-3.065, 1.742, 20.74], [-4.593, 9.722, 20.735], [-12.26, 10.619, 19.443], [-9.199, 10.611, 19.45], [-6.138, 10.607, 19.444], [-10.74, 7.972, 19.436], [-7.668, 7.966, 19.443], [-4.602, 7.961, 19.444], [-9.194, 5.318, 19.425], [-6.132, 5.312, 19.438], [-3.078, 5.31, 19.439], [-7.661, 2.656, 19.437], [-4.601, 2.644, 19.444], [-1.55, 2.651, 19.427], [-10.72, 2.65, 19.431], [-4.604, 6.193, 18.13], [-12.266, 8.848, 18.13], [-9.2, 8.847, 18.134], [-3.075, 3.536, 18.129], [-10.734, 6.194, 18.126], [-7.665, 6.195, 18.128], [-1.54, 0.881, 18.129], [-9.195, 3.538, 18.126], [-6.132, 3.537, 18.133], [-3.069, 8.844, 18.131], [-10.728, 11.498, 18.136], [-7.667, 11.494, 18.137], [-6.135, 8.843, 18.134], [-3.072, 7.077, 17.058], [-10.732, 9.731, 17.06], [-7.668, 9.728, 17.061], [-1.542, 4.423, 17.057], [-9.201, 7.079, 17.057], [-6.136, 7.077, 17.058], [-10.732, 4.422, 17.057], [-7.665, 4.423, 17.057], [-4.604, 4.421, 17.059], [-12.26, 12.382, 17.057], [-6.134, 1.767, 17.062], [-3.073, 1.765, 17.058], [-4.603, 9.728, 17.06], [-12.26, 10.616, 14.767], [-9.196, 10.616, 14.768], [-6.134, 10.614, 14.768], [-10.729, 7.964, 14.767], [-7.665, 7.964, 14.767], [-4.601, 7.963, 14.766], [-9.196, 5.309, 14.767], [-6.132, 5.309, 14.766], [-3.07, 5.309, 14.766], [-7.663, 2.654, 14.767], [-4.602, 2.654, 14.768], [-1.538, 2.655, 14.767], [-0.005, 0.001, 14.767], [-3.064, 7.076, 12.473], [-10.724, 9.729, 12.473], [-7.66, 9.729, 12.473], [-1.532, 4.422, 12.473], [-9.192, 7.076, 12.473], [-6.128, 7.076, 12.473], [-10.724, 4.422, 12.473], [-7.66, 4.422, 12.473], [-4.596, 4.422, 12.473], [-12.256, 12.383, 12.473], [-6.128, 1.769, 12.473], [-3.064, 1.769, 12.473], [-4.596, 9.729, 12.473], [-4.596, 6.191, 11.401], [-12.256, 8.845, 11.401], [-9.192, 8.845, 11.401], [-3.064, 3.538, 11.401], [-10.724, 6.191, 11.401], [-7.66, 6.191, 11.401], [-1.532, 0.884, 11.401], [-9.192, 3.538, 11.401], [-6.128, 3.538, 11.401], [-3.064, 8.845, 11.401], [-10.724, 11.498, 11.401], [-7.66, 11.498, 11.401], [-6.128, 8.845, 11.401], [-12.256, 10.614, 10.104], [-9.192, 10.614, 10.104], [-6.128, 10.614, 10.104], [-10.724, 7.96, 10.104], [-7.66, 7.96, 10.104], [-4.596, 7.96, 10.104], [-9.192, 5.307, 10.104], [-6.128, 5.307, 10.104], [-3.064, 5.307, 10.104], [-7.66, 2.653, 10.104], [-4.596, 2.653, 10.104], [-1.532, 2.653, 10.104], [-0.0, -0.0, 10.104], [-3.064, 7.076, 8.824], [-10.724, 9.729, 8.824], [-7.66, 9.729, 8.824], [-1.532, 4.422, 8.824], [-9.192, 7.076, 8.824], [-6.128, 7.076, 8.824], [-10.724, 4.422, 8.824], [-7.66, 4.422, 8.824], [-4.596, 4.422, 8.824], [-12.256, 12.383, 8.824], [-6.128, 1.769, 8.824], [-3.064, 1.769, 8.824], [-4.596, 9.729, 8.824], [-4.596, 6.191, 7.735], [-12.256, 8.845, 7.735], [-9.192, 8.845, 7.735], [-3.064, 3.538, 7.735], [-10.724, 6.191, 7.735], [-7.66, 6.191, 7.735], [-1.532, 0.884, 7.735], [-9.192, 3.538, 7.735], [-6.128, 3.538, 7.735], [-3.064, 8.845, 7.735], [-10.724, 11.498, 7.735], [-7.66, 11.498, 7.735], [-6.128, 8.845, 7.735], [-12.256, 10.614, 5.5], [-9.192, 10.614, 5.5], [-6.128, 10.614, 5.5], [-10.724, 7.96, 5.5], [-7.66, 7.96, 5.5], [-4.596, 7.96, 5.5], [-9.192, 5.307, 5.5], [-6.128, 5.307, 5.5], [-3.064, 5.307, 5.5], [-7.66, 2.653, 5.5], [-4.596, 2.653, 5.5], [-1.532, 2.653, 5.5], [-3.064, 10.614, 5.5], [-12.438, 13.172, 24.673], [-8.504, 12.91, 24.756], [-16.199, 14.152, 24.677], [-10.992, 10.131, 24.771], [-7.824, 8.861, 24.73], [-14.871, 10.629, 24.746], [-13.282, 16.766, 24.559], [-9.779, 15.869, 24.691], [-16.508, 18.061, 24.715], [-13.326, 14.674, 27.369], [-9.901, 13.641, 27.568], [-16.716, 15.849, 27.585], [-12.36, 10.948, 27.509], [-8.436, 10.515, 27.522], [-15.81, 12.02, 27.471], [-14.031, 18.389, 27.526], [-10.792, 17.417, 27.433], [-17.971, 18.87, 27.462], [-15.14, 16.368, 30.682], [-11.565, 15.484, 30.682], [-7.991, 14.599, 30.682], [-14.119, 12.83, 30.682], [-10.544, 11.946, 30.682], [-6.969, 11.061, 30.682], [-13.097, 9.292, 30.682], [-9.523, 8.408, 30.682], [-5.948, 7.524, 30.682], [-12.076, 13.42, 33.702], [-8.501, 12.536, 33.702], [-15.65, 14.304, 33.702], [-11.055, 9.882, 33.702], [-7.48, 8.998, 33.702], [-14.629, 10.766, 33.702], [-13.097, 16.958, 33.702], [-9.523, 16.073, 33.702], [-16.672, 17.842, 33.702]]}, "structure_relaxed_by_DFT": {"cell_angstrom": [[-3.064, 10.614, 0.0], [-10.724, 2.653, 0.0], [0.0, 0.0, 39.202]], "elements": ["Ti", "Ti", "Ti", "Ti", "Ti", "Ti", "Ti", "Ti", "Ti", "Ti", "Ti", "Ti", "Ti", "C", "C", "C", "C", "C", "C", "C", "C", "C", "C", "C", "C", "C", "Ti", "Ti", "Ti", "Ti", "Ti", "Ti", "Ti", "Ti", "Ti", "Ti", "Ti", "Ti", "Ti", "C", "C", "C", "C", "C", "C", "C", "C", "C", "C", "C", "C", "C", "Ti", "Ti", "Ti", "Ti", "Ti", "Ti", "Ti", "Ti", "Ti", "Ti", "Ti", "Ti", "Ti", "Al", "Al", "Al", "Al", "Al", "Al", "Al", "Al", "Al", "Al", "Al", "Al", "Al", "Ti", "Ti", "Ti", "Ti", "Ti", "Ti", "Ti", "Ti", "Ti", "Ti", "Ti", "Ti", "Ti", "C", "C", "C", "C", "C", "C", "C", "C", "C", "C", "C", "C", "C", "Ti", "Ti", "Ti", "Ti", "Ti", "Ti", "Ti", "Ti", "Ti", "Ti", "Ti", "Ti", "Ti", "C", "C", "C", "C", "C", "C", "C", "C", "C", "C", "C", "C", "C", "Ti", "Ti", "Ti", "Ti", "Ti", "Ti", "Ti", "Ti", "Ti", "Ti", "Ti", "Ti", "Ti", "Al", "Al", "Al", "Al", "Al", "Al", "Al", "Al", "Al", "Al", "Al", "Al", "Al", "La", "La", "La", "La", "La", "La", "La", "La", "La", "La", "La", "La", "La", "La", "La", "La", "La", "La", "La", "La", "La", "La", "La", "La", "La", "La", "La", "La", "La", "La", "La", "La", "La", "La", "La", "La"], "positions_angstrom": [[-4.577, 6.183, 21.772], [-12.262, 8.825, 21.764], [-9.18, 8.835, 21.763], [-3.065, 3.509, 21.745], [-10.731, 6.185, 21.747], [-7.65, 6.211, 21.763], [-1.504, 0.868, 21.733], [-9.168, 3.557, 21.748], [-6.112, 3.555, 21.762], [-3.027, 8.842, 21.75], [-10.707, 11.503, 21.774], [-7.628, 11.486, 21.758], [-6.082, 8.836, 21.765], [-3.05, 7.068, 20.698], [-10.711, 9.726, 20.721], [-7.637, 9.72, 20.714], [-1.525, 4.415, 20.699], [-9.18, 7.071, 20.704], [-6.106, 7.074, 20.703], [-10.706, 4.422, 20.693], [-7.64, 4.43, 20.701], [-4.582, 4.422, 20.695], [-12.235, 12.385, 20.704], [-6.109, 1.767, 20.72], [-3.047, 1.76, 20.692], [-4.571, 9.72, 20.691], [-12.237, 10.609, 19.4], [-9.178, 10.61, 19.406], [-6.112, 10.606, 19.393], [-10.711, 7.959, 19.398], [-7.643, 7.958, 19.4], [-4.578, 7.954, 19.395], [-9.176, 5.308, 19.393], [-6.113, 5.308, 19.397], [-3.052, 5.302, 19.395], [-7.64, 2.652, 19.4], [-4.585, 2.648, 19.394], [-1.518, 2.649, 19.386], [-10.704, 2.65, 19.388], [-4.582, 6.188, 18.11], [-12.241, 8.842, 18.115], [-9.178, 8.842, 18.119], [-3.051, 3.534, 18.11], [-10.71, 6.19, 18.11], [-7.645, 6.19, 18.112], [-1.518, 0.88, 18.108], [-9.176, 3.536, 18.112], [-6.114, 3.536, 18.114], [-3.047, 8.841, 18.112], [-10.708, 11.495, 18.121], [-7.647, 11.494, 18.116], [-6.113, 8.84, 18.113], [-3.048, 7.073, 17.036], [-10.709, 9.728, 17.04], [-7.649, 9.726, 17.04], [-1.519, 4.421, 17.035], [-9.179, 7.076, 17.038], [-6.115, 7.074, 17.036], [-10.709, 4.42, 17.034], [-7.645, 4.42, 17.037], [-4.584, 4.419, 17.035], [-12.238, 12.379, 17.038], [-6.115, 1.764, 17.039], [-3.053, 1.764, 17.035], [-4.582, 9.724, 17.035], [-12.246, 10.612, 14.756], [-9.185, 10.612, 14.757], [-6.122, 10.61, 14.756], [-10.716, 7.961, 14.757], [-7.654, 7.96, 14.756], [-4.588, 7.958, 14.755], [-9.184, 5.307, 14.756], [-6.122, 5.306, 14.755], [-3.057, 5.305, 14.756], [-7.652, 2.651, 14.757], [-4.591, 2.65, 14.756], [-1.526, 2.652, 14.756], [0.009, -0.003, 14.756], [-3.064, 7.076, 12.473], [-10.724, 9.729, 12.473], [-7.66, 9.729, 12.473], [-1.532, 4.422, 12.473], [-9.192, 7.076, 12.473], [-6.128, 7.076, 12.473], [-10.724, 4.422, 12.473], [-7.66, 4.422, 12.473], [-4.596, 4.422, 12.473], [-12.256, 12.383, 12.473], [-6.128, 1.769, 12.473], [-3.064, 1.769, 12.473], [-4.596, 9.729, 12.473], [-4.596, 6.191, 11.401], [-12.256, 8.845, 11.401], [-9.192, 8.845, 11.401], [-3.064, 3.538, 11.401], [-10.724, 6.191, 11.401], [-7.66, 6.191, 11.401], [-1.532, 0.884, 11.401], [-9.192, 3.538, 11.401], [-6.128, 3.538, 11.401], [-3.064, 8.845, 11.401], [-10.724, 11.498, 11.401], [-7.66, 11.498, 11.401], [-6.128, 8.845, 11.401], [-12.256, 10.614, 10.104], [-9.192, 10.614, 10.104], [-6.128, 10.614, 10.104], [-10.724, 7.96, 10.104], [-7.66, 7.96, 10.104], [-4.596, 7.96, 10.104], [-9.192, 5.307, 10.104], [-6.128, 5.307, 10.104], [-3.064, 5.307, 10.104], [-7.66, 2.653, 10.104], [-4.596, 2.653, 10.104], [-1.532, 2.653, 10.104], [-0.0, 0.0, 10.104], [-3.064, 7.076, 8.824], [-10.724, 9.729, 8.824], [-7.66, 9.729, 8.824], [-1.532, 4.422, 8.824], [-9.192, 7.076, 8.824], [-6.128, 7.076, 8.824], [-10.724, 4.422, 8.824], [-7.66, 4.422, 8.824], [-4.596, 4.422, 8.824], [-12.256, 12.383, 8.824], [-6.128, 1.769, 8.824], [-3.064, 1.769, 8.824], [-4.596, 9.729, 8.824], [-4.596, 6.191, 7.735], [-12.256, 8.845, 7.735], [-9.192, 8.845, 7.735], [-3.064, 3.538, 7.735], [-10.724, 6.191, 7.735], [-7.66, 6.191, 7.735], [-1.532, 0.884, 7.735], [-9.192, 3.538, 7.735], [-6.128, 3.538, 7.735], [-3.064, 8.845, 7.735], [-10.724, 11.498, 7.735], [-7.66, 11.498, 7.735], [-6.128, 8.845, 7.735], [-12.256, 10.614, 5.5], [-9.192, 10.614, 5.5], [-6.128, 10.614, 5.5], [-10.724, 7.96, 5.5], [-7.66, 7.96, 5.5], [-4.596, 7.96, 5.5], [-9.192, 5.307, 5.5], [-6.128, 5.307, 5.5], [-3.064, 5.307, 5.5], [-7.66, 2.653, 5.5], [-4.596, 2.653, 5.5], [-1.532, 2.653, 5.5], [-3.064, 10.614, 5.5], [-12.177, 13.458, 24.761], [-8.673, 12.632, 24.681], [-15.747, 14.282, 24.75], [-11.241, 9.892, 24.703], [-7.701, 9.054, 24.693], [-14.722, 10.771, 24.722], [-13.19, 17.022, 24.772], [-9.678, 16.186, 24.738], [-16.797, 17.812, 24.719], [-13.548, 14.884, 27.673], [-10.016, 14.042, 27.732], [-17.231, 15.769, 27.598], [-12.495, 11.29, 27.657], [-8.953, 10.488, 27.583], [-16.071, 12.275, 27.585], [-14.573, 18.404, 27.622], [-10.907, 17.604, 27.621], [-18.143, 19.313, 27.67], [-15.159, 16.38, 30.721], [-11.585, 15.495, 30.721], [-8.01, 14.611, 30.721], [-14.138, 12.842, 30.721], [-10.564, 11.957, 30.721], [-6.989, 11.073, 30.721], [-13.117, 9.304, 30.721], [-9.542, 8.419, 30.721], [-5.968, 7.535, 30.721], [-12.095, 13.431, 33.741], [-8.521, 12.547, 33.741], [-15.67, 14.316, 33.741], [-11.074, 9.893, 33.741], [-7.5, 9.009, 33.741], [-14.649, 10.778, 33.741], [-13.117, 16.969, 33.741], [-9.542, 16.085, 33.741], [-16.691, 17.854, 33.741]]}, "work_of_adhesion_is_capped": "The calculated work to part is larger than the metal's own work of cohesion, so the work of adhesion is the latter. The work to part is the interface's, and a margin of under about 0.1 J/m² doesn't settle which would break first.", "run_times": ["search of a film's placings with PET-MAD (192 atoms): 101 s on 16 vCPUs (Intel Xeon).", "r²SCAN+rVV10 relaxation of a slab (192 atoms): 912 s on 60 vCPUs (AMD EPYC).", "r²SCAN+rVV10 relaxation of a slab, 4 runs (36 to 156 atoms): 120 to 445 s each on 16 vCPUs (AMD EPYC, Intel Xeon)."]}